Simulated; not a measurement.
{"formula": "AcMnTeO6", "space_group": "Cc", "property": "effective masses", "method": {"name": "r²SCAN+U without spin–orbit coupling or phonons, as the bare bands' conductivity masses, averaged over each edge's carriers at 300 K", "program": "The DFT code and BoltzTraP2 26.3.1"}, "notes": ["A carrier's mass is the harmonic mean over directions.", "The distance to the next band is the least at one k-point, among the states within 0.1 eV of the edge.", "A density-of-states mass is that of one band with both spins which would hold as many carriers.", "The moments are held in their order, which a real crystal may have lost at 300 K. Another order, even of nearly the same energy, can halve or double a heavy mass.", "Values are capped at 50 mₑ. A heavier mass is only rough, and the interpolation's noise can make it far too light.", "These masses can depend strongly on the U, and with the same U two codes differed by a quarter in one of our tests. Real carriers in such a crystal may hop as small polarons, which are left out.", "Coordinates of k are in the reciprocal axes of the conventional cell.", "The remaining notes are on the crystal's structure and ground state.", "In our tests on oxides, the gap in r²SCAN with a U missed measured ones by 0.5 eV on average, and was about as often too wide as too narrow.", "r²SCAN+U can choose the wrong magnetic order, or give one to a crystal that really has none."], "caution": "Some of these results are doubtful; see the notes after them.", "values": {"electron_mass_mₑ": 4.9, "electron_masses_by_direction_mₑ": {"along a": 3.1, "along b": 3.6, "along c": "over 50"}, "electron_density_of_states_mass_mₑ": 4.4, "effective_density_of_conduction_states_at_300_K_per_cm3": 2.3e+20, "conduction_bottom_at": "zone-boundary point k = (0.5, 0.5, −0.5)", "distance_to_the_next_conduction_band_of_its_spin_eV": 0.05, "distance_to_the_conduction_bottom_of_the_other_spin_eV": 0.85, "hole_mass_mₑ": 5.9, "hole_masses_by_direction_mₑ": {"along b": 4.0, "at 31° from [10−1]": 5.0, "at 8° from [101]": 16}, "hole_density_of_states_mass_mₑ": 3.7, "effective_density_of_valence_states_at_300_K_per_cm3": 1.8e+20, "valence_top_at": "Γ", "distance_to_the_next_valence_band_of_its_spin_eV": 0.0, "distance_to_the_valence_top_of_the_other_spin_eV": 1.74}, "structure": {"cell": {"a": 5.166, "b": 9.216, "c": 10.743, "beta": 91.03}, "sites": [["Mn", "4a", 0, 0.1645, 0], ["Ac", "4a", 0.0026, 0.4982, 0.7503], ["Te", "4a", 0.4969, 0.3325, 0.9994], ["O", "4a", 0.1126, 0.0232, 0.3869], ["O", "4a", 0.1756, 0.316, 0.4051], ["O", "4a", 0.183, 0.3046, 0.8993], ["O", "4a", 0.2864, 0.1798, 0.6096], ["O", "4a", 0.3098, 0.1918, 0.1009], ["O", "4a", 0.3677, 0.4959, 0.0938]], "relaxed_in": "r²SCAN+U (U = 1.7 eV on Mn)", "starting_structure": "a guess, made by putting other elements into another crystal's structure, and relaxing or resizing it with learned potentials"}, "ground_state": {"method": "r²SCAN+U", "program": "dft", "energy_above_hull_meV_per_atom": 0, "magnetic_order": "ferromagnetic", "kind_of_order_is_decided_in_this_method": false}, "notes_on_the_results": {"notes": ["Electrons, whose edge lies at the zone-boundary point k = (0.5, 0.5, −0.5): 3.10 mₑ along a, 3.60 along b and 65 along c, with a harmonic mean of 4.87. Their density-of-states mass, that of one band with both spins which would hold as many carriers as all their valleys do, is 4.41 mₑ. At the edge's own wavevector, the next band of its spin lies 0.19 eV higher. Among the states within 0.1 eV of the edge, that vertical distance falls to about 0.05 eV. The other spin's edge lies about 0.85 eV higher.", "The gap of these bands, 1.33 eV, is well under HSE06's, 2.88, but HSE06 can overstate the gaps of such compounds, so either may be the nearer.", "The remaining notes are on the crystal's structure and ground state.", "The magnetic order is undecided, since the lowest states are too close to rank with confidence."], "on_the_method": {"known_error": "We have no test on magnets or on bands as narrow as its electrons' and holes', whose masses depend strongly on the functional and the U, and whose real carriers often hop as small polarons."}}, "run_times": {"this_property": ["r²SCAN+U single point with band energies, 5 runs (18 atoms, 192 k-points, spin-polarised): from 56 s (bands at 70 k-points) to 2.2 min (bands at 65 k-points) on 16 vCPUs, summing to 9.2 min.", "BoltzTraP2, band interpolation and Boltzmann transport (18 atoms, 4 bands, 386 irreducible k-points): 5 s on 4 vCPUs (Intel Xeon).", "Together these used 2.5 vCPU-hours."]}}